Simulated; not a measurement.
{"formula": "CsUO3Cl", "space_group": "P2_1/m", "property": "relaxed structure and formation energy", "method": {"name": "r²SCAN", "program": "dft", "known_error": "On compounds of Pa to Cm in our tests, with or without rVV10, it missed over 50 measured formation enthalpies by 0.07 to 0.08 eV per atom and 147 volumes by 2.2% on average."}, "notes": ["A learned potential took the relaxation's first steps, and DFT finished it. No distortion of lower symmetry was looked for, except any that an order of spins or orbitals brings, so the crystal may be unstable against one.", "The values with spin–orbit coupling rest on a further run, with no atom moved. All the others leave it out. With Pa to Cm we haven't tested the coupling's effect on the formation energy against measurement, and it can differ much between functionals and between programs.", "The hull is built from a list of measured and predicted phases of these elements, in the same method. Most of those were relaxed by a learned potential and then loosely by DFT, which in a few left the potential's cell as it was.", "In our tests the cohesive energies of Th to Cm missed by up to 1 eV per atom.", "A label such as O1 counts that element's sites, in the structure's order.", "The formation energy is relative to bcc Cs, α-U, O₂ molecules and Cl₂ molecules.", "Our list of phases has no other structure of this formula, so none was compared.", "Uranium has no stable isotope, so this crystal is radioactive.", "Where empty 5f levels set the gap, that in r²SCAN can be far narrower than a hybrid functional's, and we haven't tested it against measurement.", "With spin–orbit coupling a gap in r²SCAN is usually too narrow, so it needn't be nearer the real one than the gap without."], "structure": {"cell": {"a": 7.835, "b": 4.138, "c": 8.89, "beta": 105.58}, "sites": [["Cs", "2e", 0.148, 0.25, 0.2527], ["U", "2e", 0.3815, 0.25, 0.8309], ["O", "2e", 0.175, 0.25, 0.8894], ["O", "2e", 0.5529, 0.25, 0.0815], ["O", "2e", 0.5742, 0.25, 0.7548], ["Cl", "2e", 0.7796, 0.25, 0.4082]], "relaxed_in": "r²SCAN", "before_relaxation": {"source": "a measured one from the Crystallography Open Database", "space_group": "P2_1/m", "cell": {"a": 7.777, "b": 4.125, "c": 8.77, "beta": 105.47}, "sites": [["Cs", "2e", 0.1498, 0.25, 0.2525], ["U", "2e", 0.3802, 0.25, 0.8295], ["O", "2e", 0.174, 0.25, 0.8883], ["O", "2e", 0.5535, 0.25, 0.0825], ["O", "2e", 0.5708, 0.25, 0.7493], ["Cl", "2e", 0.7827, 0.25, 0.4113]]}}, "values": {"formation_energy_eV_per_atom": -2.935, "energy_above_hull_meV_per_atom": 0, "cohesive_energy_eV_per_atom": 5.6, "band_gap_eV": 2.1, "gap_is_direct": true, "least_direct_gap_eV": 2.1, "density_g_per_cm3": 5.43, "volume_Å3_per_atom": 23.14, "magnetic_order": "none", "formation_energy_with_spin_orbit_eV_per_atom": -2.956, "band_gap_with_spin_orbit_eV": 1.65, "least_direct_gap_with_spin_orbit_eV": 1.65, "dimensions_of_bonding": 3, "is_polar": false, "nearest_neighbours_Å": {"U–O": 1.81, "O–Cl": 2.97, "Cs–O": 3.02}, "neighbours": {"Cs": "5 O (2 at 3.02, 2 at 3.25 and 1 at 3.29 Å) and 3 Cl (1 at 3.52 and 2 at 3.57 Å) [1 more O at 3.87 Å]", "U": "5 O (2 at 1.81 to 1.83 and 3 at 2.22 to 2.27 Å, the nearest two 175° apart) and 2 Cl at 2.99 Å [distorted UO₅Cl₂ pentagonal bipyramid]", "O1": "1 U at 1.83 Å and 3 Cs (2 at 3.25 and 1 at 3.29 Å)", "O2": "3 U (2 at 2.22 and 1 at 2.27 Å)", "O3": "1 U at 1.81 Å and 2 Cs at 3.02 Å", "Cl": "1 O at 2.97 Å, 2 U at 2.99 Å and 3 Cs (1 at 3.52 and 2 at 3.57 Å)"}, "shortest_distances_of_other_pairs_Å": {"U–U": 3.71}, "lowest_mixture_of_other_formulas": [{"formula": "UO3", "space_group": "I4/mmm", "share_of_atoms": 0.667, "formation_energy_eV_per_atom": -3.24, "structure_is_from": "our own calculations"}, {"formula": "CsCl", "space_group": "Pm-3m", "share_of_atoms": 0.333, "formation_energy_eV_per_atom": -2.248, "structure_is_from": "the Materials Project"}], "energy_above_that_mixture_meV_per_atom": -25}, "measured": ["Measured at an unlisted temperature: a = 7.777 Å, b = 4.125 Å, c = 8.770 Å and β = 105.47° (Read et al., CrystEngComm, 2014; COD 7217420). The relaxed volume is 2.4% larger. In the measured cell, the relaxed fractional coordinates put every atom within 0.05 Å of its measured place.", "Measured: volume 22.59 Å³/atom (296 K, diffraction)."], "notes_on_the_results": {"notes": ["Through its 5 O and 2 Cl, U shares edges with 4 U. That count leaves out Cs.", "The relaxed crystal is itself among the listed phases, and the Materials Project or the COD lists a sample in its space group.", "No moments survive from a start with parallel spins.", "The band gap is direct, at the zone-boundary point k = (0, 0, 0.5). The conduction bands are as low at the zone-boundary point k = (0.5, 0, −0.5), to within 0.01 eV. Here k is in the reciprocal axes of the conventional cell."]}, "run_times": {"relaxation_and_ground_state": ["r²SCAN single point, 3 runs (12 atoms): from 10 s (24 k-points) to 34 s (36 k-points, spin-polarised) on 4 vCPUs (AMD EPYC), summing to 77 s.", "r²SCAN relaxation (12 atoms, 36 k-points, 6 steps): 38 s on 4 vCPUs (AMD EPYC).", "r²SCAN single point with band energies (12 atoms, 36 k-points, bands at 84 k-points): 9 s on 16 vCPUs (AMD EPYC).", "r²SCAN single point with band energies (12 atoms, 36 k-points, bands at 21 k-points): 15 s on 4 vCPUs (AMD EPYC).", "r²SCAN+SOC single point with band energies, 2 runs (12 atoms, 24 k-points): 30 s (bands at 13 k-points) and 4.4 min (with a search for the band edges over many further k-points) on 16 vCPUs (AMD EPYC).", "Together these used 90 vCPU-minutes."]}}